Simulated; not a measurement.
{"material": "amorphous SiO₂/largely crystalline HfO₂ with an oxide layer of 75% Be and 25% Tb", "family": "dipole layers between amorphous silica and largely crystalline hafnia", "design": {"dopant": "Be", "codopant": "Tb", "share": 25}, "added_cations_1e14_per_cm2": {"Be": 5.44, "Tb": 1.81}, "method": "Learned potentials made this structure. NEP89 quenched the two films, and PET-MAD relaxed them, and then, with every mass set to 25 u, melted the middle of the stack at 5000 K, held it at 3200 K for 4.5 ps, cooled it to 1400 K in 9 ps and then to 100 K, and relaxed it. r²SCAN in our DFT code at 500 eV (PAW, Γ point, dipole correction) then relaxed it for up to 12 steps, towards 0.12 eV/Å. Atoms tagged 0 stayed where the potentials put them, and those tagged 2 moved as one body. The undoped stacks' and crystalline oxides' values were calculated beforehand in our DFT code, with the same PAW files. A threshold shift is the vacuum step of a blank, which is the same stack with a layer of HfO₂, less this stack's. The learned potential is poor for open 4f shells, so it melted Y in place of Tb, and only the DFT relaxation tells the two apart. There Tb is trivalent, with its 4f electrons held in the core, so their levels are left out of the gap.", "check_against_measurements": "This method missed its check: for six elements, differences between mean shifts were 0.32 V off, where 0.25 was allowed and predicting no change gives 0.44. That supports a large change's direction, and not its size. The other quantities are unchecked. No measured shift was compared for Be. No measured shift was compared for Tb.", "limits": "There is no silicon channel, gate metal or fixed charge, and the layer was put at the interface by hand. The potentials have no explicit long-range electrostatics. PET-MAD's energies favour large dipoles more than r²SCAN's do, so it probably exaggerates differences between layers. The slab's free faces can set its gap. The melt's height is fixed by an assumed volume for each oxide, which the added thickness mostly repeats.", "note": "This is one small glass. Its step scatters from glass to glass by 0.6 to 1.2 V, depending on the layer, so only the mean of many is a prediction. A state's shares are as our DFT code divides it among the atoms, and another division would give other shares.", "caution": "Some of these results are doubtful; see the notes after them.", "zero_of_the_shifts": "The blank only adds HfO₂ to HfO₂, which should shift nothing, yet its vacuum step lies 0.26 ± 0.05 V from that of the stack with no layer, for an unknown cause. So the zero of these shifts is unsure by about that much, and those from the blank were mostly more negative than the measured ones. This layer's mean shift is negative from the blank and positive from the stack with no layer, so the calculation doesn't show which way it moves a threshold.", "threshold_shift_of_all_cells_V": {"mean": -0.131, "standard_error": 0.073, "cells": 128, "mean_from_the_stack_with_no_layer": 0.133}, "r2SCAN": {"vacuum_step_hafnia_less_silica_eV": -0.403, "slab_gap_eV": 4.461, "highest_filled_state_shares": {"O": 0.96, "Si": 0.0, "Hf": 0.04, "Tb": 0.0, "Be": 0.0}, "lowest_empty_state_shares": {"O": 0.58, "Si": 0.12, "Hf": 0.2, "Tb": 0.07, "Be": 0.03}, "threshold_shift_V": -1.117, "largest_force_left_eV_per_angstrom": 0.117, "dopants": {"Be": {"effective_coordination_number": 3.38, "oxygen_bond_angstrom": 1.593, "share_of_its_oxygens_on_Si": 0.17, "share_of_its_oxygens_on_Hf": 0.94}, "Tb": {"effective_coordination_number": 4.62, "oxygen_bond_angstrom": 2.244, "share_of_its_oxygens_on_Si": 0.33, "share_of_its_oxygens_on_Hf": 0.67}}, "Si_O_Si_bridges": 44, "oxygens_on_one_Si": 8, "O_O_bonds": 0}, "structure_from_the_learned_potentials": {"cell_angstrom": [10.5, 10.5, 28.0], "elements": "O Si O Si O O O Si O O Si Si O O Si Si O Si O Si O O O O O O Si O O Si Si O Si O O O O O O O O O Si O Si Si Si Si O O O O O O O O Si Si O O O O Si Si O O Si O O O O Si O O Hf O Hf O O O O O O O Hf Hf O Hf O O O O O O O O O O O Hf O Hf O O O Hf Hf O Hf O Hf O O O O Hf O O O O O Hf Hf Hf O Hf O Hf O O O O O Hf Hf O Hf Hf Hf O Hf O Hf O Tb Be O Be O O Be O Be O Be O O O Be Tb O", "tags": "10011010111001110001011000111001110010000001100101111000100010110011111012112111111111122212211122222221211122212221212122211111222121122221112211111111111111111", "positions_angstrom": [[6.287, 1.568, 12.108], [8.084, 5.656, 6.557], [2.458, 1.23, 7.753], [1.323, 1.024, 12.081], [4.006, 6.084, 9.891], [4.621, 7.228, 5.462], [2.462, 3.161, 9.768], [8.967, 0.831, 7.141], [3.789, 7.206, 12.308], [5.473, 8.14, 10.425], [2.835, 3.445, 11.304], [7.81, 8.662, 6.759], [7.625, 8.585, 8.392], [8.44, 7.099, 10.472], [3.014, 6.351, 11.151], [6.465, 9.074, 9.5], [8.011, 5.58, 8.185], [2.859, 3.557, 5.724], [8.404, 7.239, 6.23], [7.483, 7.694, 13.871], [5.014, 1.647, 7.2], [8.547, 8.428, 12.836], [9.005, 2.68, 12.114], [6.356, 9.006, 6.127], [0.539, 3.223, 7.922], [4.599, 8.04, 7.925], [5.918, 2.79, 11.138], [9.18, 4.562, 10.232], [6.285, 7.192, 12.878], [5.016, 5.669, 5.876], [3.93, 6.607, 8.352], [7.4, 9.566, 10.782], [1.221, 7.4, 9.144], [2.523, 4.967, 11.792], [9.648, 1.973, 6.193], [4.716, 5.544, 7.454], [0.942, 0.8, 10.497], [10.43, 6.488, 8.909], [6.643, 5.344, 5.792], [5.637, 10.237, 8.715], [2.336, 6.854, 8.109], [2.965, 3.714, 7.336], [6.07, 1.26, 8.347], [6.911, 4.044, 11.41], [5.173, 8.053, 12.04], [10.417, 3.417, 6.403], [4.815, 8.59, 6.396], [8.614, 8.525, 11.209], [9.85, 0.458, 8.436], [9.886, 9.378, 10.81], [6.96, 8.957, 14.752], [1.834, 2.558, 12.163], [1.738, 7.19, 10.669], [3.967, 4.629, 5.129], [7.546, 1.38, 7.7], [0.984, 8.976, 9.001], [9.469, 2.101, 13.558], [3.644, 0.997, 6.611], [3.87, 9.921, 6.181], [9.304, 4.615, 6.172], [4.409, 3.229, 11.491], [1.226, 3.705, 5.42], [9.0, 5.94, 9.434], [8.533, 4.185, 11.681], [8.76, 9.914, 6.354], [3.258, 1.998, 5.364], [0.148, 10.201, 9.629], [5.058, 9.518, 12.702], [5.984, 2.265, 9.599], [9.051, 5.261, 12.727], [0.109, 0.99, 13.175], [2.073, 2.758, 8.288], [10.145, 5.151, 16.865], [3.255, 9.06, 21.049], [6.701, 0.16, 13.352], [3.295, 10.137, 18.054], [1.502, 7.946, 21.335], [1.56, 7.847, 19.266], [9.212, 10.133, 16.16], [1.418, 5.271, 18.867], [6.449, 10.083, 17.26], [4.925, 5.082, 18.913], [5.121, 2.065, 19.03], [7.743, 1.929, 16.822], [3.274, 1.517, 18.565], [1.471, 4.097, 17.224], [2.227, 8.231, 16.943], [10.253, 0.033, 22.437], [8.502, 4.13, 22.863], [5.001, 4.13, 22.871], [2.117, 10.241, 15.479], [8.504, 1.325, 22.812], [1.505, 9.384, 22.861], [3.093, 5.659, 16.933], [8.294, 1.128, 14.225], [0.877, 7.454, 14.771], [10.252, 9.06, 21.048], [8.501, 9.382, 22.863], [5.002, 6.573, 22.814], [3.254, 5.28, 22.439], [10.25, 1.283, 20.853], [3.255, 0.03, 22.44], [1.5, 6.574, 22.806], [8.521, 10.446, 18.869], [1.499, 1.326, 22.81], [10.249, 1.171, 18.745], [10.201, 6.462, 18.711], [8.077, 6.565, 14.851], [6.753, 0.031, 22.44], [3.255, 3.81, 21.049], [8.501, 2.695, 21.337], [8.455, 7.736, 19.247], [6.749, 3.811, 21.05], [3.254, 1.284, 20.857], [5.003, 9.381, 22.867], [0.508, 9.085, 15.993], [6.747, 6.534, 20.858], [6.893, 7.323, 17.126], [6.75, 9.062, 21.047], [1.526, 2.286, 19.244], [10.252, 6.533, 20.853], [8.501, 7.946, 21.337], [6.751, 5.279, 22.441], [3.403, 6.369, 18.794], [4.309, 8.962, 15.579], [8.162, 8.887, 17.576], [3.361, 2.062, 14.331], [3.564, 0.189, 14.15], [1.505, 4.132, 22.863], [3.254, 6.534, 20.856], [5.006, 1.324, 22.816], [1.788, 4.324, 15.186], [8.504, 6.572, 22.807], [8.653, 3.756, 17.453], [6.583, 6.125, 18.786], [10.254, 3.808, 21.048], [5.003, 7.943, 21.338], [1.504, 2.695, 21.336], [10.254, 5.28, 22.436], [9.913, 7.815, 17.181], [6.901, 1.156, 18.534], [8.447, 2.515, 19.168], [5.002, 2.693, 21.34], [6.751, 1.285, 20.856], [10.203, 5.367, 14.518], [7.316, 6.202, 16.158], [10.417, 2.62, 17.348], [8.405, 0.933, 15.805], [2.874, 2.634, 16.901], [7.1, 4.864, 16.83], [3.19, 9.477, 16.588], [8.562, 5.192, 18.937], [1.92, 9.096, 18.353], [4.99, 7.607, 19.185], [2.742, 3.016, 15.271], [0.744, 10.14, 17.986], [9.704, 3.228, 14.655], [5.565, 0.54, 14.843], [5.771, 9.651, 15.787], [2.921, 6.951, 15.299], [2.44, 10.469, 12.517]]}, "structure_after_r2SCAN": {"cell_angstrom": [10.5, 10.5, 28.0], "elements": "O Si O Si O O O Si O O Si Si O O Si Si O Si O Si O O O O O O Si O O Si Si O Si O O O O O O O O O Si O Si Si Si Si O O O O O O O O Si Si O O O O Si Si O O Si O O O O Si O O Hf O Hf O O O O O O O Hf Hf O Hf O O O O O O O O O O O Hf O Hf O O O Hf Hf O Hf O Hf O O O O Hf O O O O O Hf Hf Hf O Hf O Hf O O O O O Hf Hf O Hf Hf Hf O Hf O Hf O Tb Be O Be O O Be O Be O Be O O O Be Tb O", "tags": "10011010111001110001011000111001110010000001100101111000100010110011111012112111111111122212211122222221211122212221212122211111222121122221112211111111111111111", "positions_angstrom": [[6.26, 1.468, 12.096], [8.084, 5.656, 6.557], [2.458, 1.23, 7.753], [1.433, 0.925, 12.042], [3.984, 6.023, 9.867], [4.621, 7.228, 5.462], [2.503, 3.133, 9.759], [8.967, 0.831, 7.141], [3.871, 7.058, 12.28], [5.503, 8.024, 10.335], [2.89, 3.401, 11.296], [7.81, 8.662, 6.759], [7.625, 8.585, 8.392], [8.446, 7.018, 10.445], [3.002, 6.285, 11.133], [6.46, 9.05, 9.488], [8.011, 5.58, 8.185], [2.859, 3.557, 5.724], [8.404, 7.239, 6.23], [7.609, 7.48, 13.749], [5.014, 1.647, 7.2], [8.683, 8.263, 12.77], [9.102, 2.497, 12.044], [6.356, 9.006, 6.127], [0.539, 3.223, 7.922], [4.599, 8.04, 7.925], [5.956, 2.735, 11.162], [9.203, 4.434, 10.122], [6.406, 7.018, 12.724], [5.016, 5.669, 5.876], [3.93, 6.607, 8.352], [7.38, 9.473, 10.819], [1.223, 7.4, 9.149], [2.478, 4.91, 11.772], [9.648, 1.973, 6.193], [4.716, 5.544, 7.454], [0.963, 0.787, 10.473], [10.43, 6.488, 8.909], [6.643, 5.344, 5.792], [5.637, 10.237, 8.715], [2.336, 6.854, 8.109], [2.965, 3.714, 7.336], [6.07, 1.26, 8.347], [7.022, 3.92, 11.447], [5.257, 7.879, 11.954], [10.417, 3.417, 6.403], [4.815, 8.59, 6.396], [8.646, 8.444, 11.164], [9.85, 0.458, 8.436], [9.853, 9.379, 10.761], [7.057, 8.723, 14.617], [1.948, 2.455, 12.145], [1.754, 7.177, 10.672], [3.967, 4.629, 5.129], [7.546, 1.38, 7.7], [0.984, 8.976, 9.001], [9.53, 1.912, 13.505], [3.644, 0.997, 6.611], [3.87, 9.921, 6.181], [9.304, 4.615, 6.172], [4.476, 3.296, 11.481], [1.226, 3.705, 5.42], [9.024, 5.87, 9.423], [8.657, 4.015, 11.609], [8.76, 9.914, 6.354], [3.258, 1.998, 5.364], [0.152, 10.202, 9.618], [5.12, 9.344, 12.596], [5.991, 2.245, 9.608], [9.306, 5.069, 12.591], [0.255, 0.886, 13.167], [2.073, 2.758, 8.288], [10.386, 4.778, 16.701], [3.477, 8.6, 20.846], [6.768, -0.012, 13.232], [3.455, 9.747, 17.875], [1.725, 7.486, 21.132], [1.76, 7.416, 19.051], [9.362, 9.731, 15.949], [1.655, 4.836, 18.684], [6.621, 9.692, 17.111], [5.167, 4.626, 18.675], [5.332, 1.654, 18.861], [7.924, 1.514, 16.64], [3.491, 1.113, 18.381], [1.668, 3.676, 17.043], [2.387, 7.88, 16.726], [10.476, -0.427, 22.235], [8.724, 3.671, 22.661], [5.223, 3.67, 22.668], [2.254, 9.937, 15.327], [8.727, 0.865, 22.61], [1.728, 8.925, 22.658], [3.294, 5.294, 16.709], [8.416, 0.828, 14.079], [1.112, 7.13, 14.546], [10.475, 8.601, 20.845], [8.724, 8.923, 22.66], [5.225, 6.114, 22.611], [3.477, 4.82, 22.237], [10.472, 0.824, 20.65], [3.477, -0.43, 22.237], [1.722, 6.115, 22.604], [8.718, 10.02, 18.688], [1.721, 0.866, 22.607], [10.442, 0.764, 18.551], [10.415, 6.036, 18.503], [8.218, 6.318, 14.666], [6.976, -0.429, 22.237], [3.478, 3.351, 20.846], [8.724, 2.235, 21.135], [8.672, 7.293, 19.042], [6.971, 3.352, 20.847], [3.477, 0.824, 20.655], [5.226, 8.922, 22.664], [0.671, 8.716, 15.806], [6.97, 6.074, 20.655], [7.071, 6.928, 16.947], [6.973, 8.602, 20.845], [1.732, 1.848, 19.037], [10.475, 6.073, 20.65], [8.724, 7.486, 21.134], [6.974, 4.82, 22.239], [3.643, 5.898, 18.6], [4.459, 8.643, 15.404], [8.35, 8.48, 17.403], [3.568, 1.786, 14.114], [3.678, -0.09, 14.006], [1.728, 3.673, 22.66], [3.476, 6.074, 20.653], [5.229, 0.865, 22.613], [1.932, 3.9, 15.01], [8.727, 6.112, 22.604], [8.862, 3.334, 17.163], [6.817, 5.684, 18.583], [10.476, 3.349, 20.845], [5.225, 7.484, 21.136], [1.727, 2.235, 21.133], [10.476, 4.821, 22.234], [10.089, 7.4, 16.952], [7.108, 0.746, 18.379], [8.675, 2.093, 18.949], [5.224, 2.234, 21.137], [6.974, 0.826, 20.653], [10.436, 5.129, 14.408], [7.495, 5.844, 15.95], [10.638, 2.204, 17.131], [8.544, 0.513, 15.638], [3.114, 2.249, 16.714], [7.334, 4.479, 16.559], [3.33, 9.135, 16.402], [8.778, 4.75, 18.699], [2.084, 8.668, 18.147], [5.208, 7.153, 18.982], [2.952, 2.666, 15.118], [0.889, 9.7, 17.804], [9.631, 3.026, 14.646], [5.671, 0.277, 14.758], [5.906, 9.349, 15.654], [3.18, 6.649, 15.099], [2.521, 10.307, 12.366]]}, "notes_on_the_results": {"known_limit": "Where our DFT code holds a lanthanide's 4f shell in the core, it uses pslibrary's PAW files with an added f projector. That projector was set by agreement with VASP, so a repeat in VASP isn't wholly independent. "}, "run_times": ["melt and quench of 2 cells with the learned potential PET-MAD, 64 runs (161 atoms): 2,638 to 6,477 s each on 4 vCPUs (AMD EPYC, Intel Xeon).", "r²SCAN relaxation in our DFT code, 128 runs (161 atoms): 132 to 972 s each on 16 vCPUs (AMD EPYC, Intel Xeon).", "HSE06 single point in our DFT code, 4 runs (161 atoms): 801 to 875 s each on 16 vCPUs (AMD EPYC, Intel Xeon)."]}